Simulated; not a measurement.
{"material": "amorphous HfAl₂O₅", "defect": "Cu in place of Hf", "method": "These results are calculated by density functional theory, in the hybrid HSE06 unless a key names another functional. The film is modelled by 6 periodic cells, with no surface, which were chosen from 8 for a low energy and a wide gap. First the learned potential PET-MAD-S 1.6 quenched them from the melt at about 70 K/ps, with springs to keep hot anions from pairing. r²SCAN then aged each by keeping whichever of over 100 local disturbances lowered it, and r²SCAN+rVV10 relaxed it to zero stress. Plain r²SCAN then relaxed its atoms once more. Each site is a random Hf atom of a cell. The film only relaxes about the defect, and isn't melted or annealed with it, so an impurity that was there during growth may be bonded otherwise. Our plane-wave PAW DFT code relaxed each charge at fixed volume and spin, first in r²SCAN (500 eV) from distorted starts and from the neighbouring charges' structures, and then in HSE06 (450 eV) from the best of those, at the k-point (¼, ¼, ¼), with Γ too for the band edges. Spin–orbit coupling and zero-point motion are left out. Charged cells have Kumagai and Oba's correction, and vertical levels that of Gake et al., both in our own code, with the film's dielectric constants from perturbation theory in r²SCAN, at Γ in one to three of its cells.", "known_error": "In our tests, mostly on vacancies, H and main-group guests in oxides and nitrides, a site's thermodynamic level in HSE06 moved by 0.05 eV in VASP at the same structures (root mean square), by 0.2 in a cell four times as large, and by 0.2 with 60% more starts, which moved a mean of six sites by 0.1. Most hardly moved, and a few by 1 eV or more. Those starts moved HSE06's vertical levels by 0.4 eV, and formation energies in both HSE06 and r²SCAN by 0.2, apart from two sites in Si₃N₄. Where we compared them, HSE06's gaps of such cells lay from about 1.5 eV under measured ones (SiO₂ and AlN) to about 1 over (Nb₂O₅), so whether a level near an edge is in a real film's gap isn't settled.", "check_against_measurements": "In HSE06, eleven vertical levels in amorphous oxides were 0.9 eV from measured absorption, photoemission and detrapping energies (root mean square), which misses our bar of 0.6, though an absorption also has the attraction that these leave out. The error in a change was 1.2 eV, against 2.1 for predicting none. HSE06's thermodynamic levels in two silicate glasses failed against redox potentials in melts: under 80% of pairs were in order, and changes were worse than predicting none. A melt compensates each charge and these cells don't, and the errors follow the defect's charge, by about 1 eV for each unit.", "definitions": "A level is the Fermi level at which two relaxed charges are equal in energy, whatever barrier lies between them. A vertical level keeps the atoms of its first charge, and has no attraction between electron and hole. Each method's edges are its own highest filled and lowest empty levels of the same cell with nothing added. They can be tail states, and they and the film's own traps can lie on the miscoordinated atoms that a fast quench leaves. U is the level at which a charge gains an electron less that at which it loses one. It is given only at sites where every carrier is on or beside the defect, and the spin on the Cu changes in both steps with no bond between anions made or broken, so its mean needn't be the difference of the mean levels. A carrier counts as spread if under about half of it lies in a sphere of 15 atoms' volume. So small a cell can't hold a shallow, hydrogen-like state. A state with no unpaired electron is spin-restricted. Each method has its own state of each charge, which is the lowest that it found, except that one with a spread carrier has to be 0.7 eV lower to count, and one with a carrier trapped elsewhere 0.5 eV. Charges that weren't tried can be lower, as the film itself can trap further carriers. A bond is any contact within 0.45 Å of the covalent radii's sum that no third atom bridges at over 80°. Formation energies have the Fermi level at the method's own valence edge, and exchange atoms with fcc Cu and hcp Hf. They leave out what the glass itself gained, where undoing the defect shows a gain. If the Cu held all the change, its formal valence would be the charge plus 4. An atom's spin or share is that in its Voronoi cell.", "charges_tried": ["0", "−1", "−2", "−3"], "site": "1 of 6", "place_angstrom": [6.68, 10.73, 10.71], "bonds_of_the_Hf_that_was_there_in_r2scan": "O at 1.94, O at 1.96, O at 2.04, O at 2.12, O at 2.15, O at 2.44 Å", "the_host_cells_atoms_by_number_of_bonds_in_r2scan": {"Al": {"4": 7, "5": 19, "6": 2}, "Hf": {"5": 1, "6": 4, "7": 8, "8": 1}, "O": {"2": 2, "3": 48, "4": 20}}, "structure_before_relaxing_made_from_the_r2scan_host": {"lattice_angstrom": [[10.701, 0.429, -0.087], [0.432, 10.55, 0.058], [-0.091, 0.06, 11.03]], "positions_angstrom": {"Al1": [8.18, 1.33, 3.96], "Al2": [1.84, 8.14, 5.42], "Al3": [6.03, 7.65, 1.26], "Al4": [7.5, 6.1, 3.25], "Al5": [4.05, 1.26, 1.24], "Al6": [1.04, 1.0, 4.58], "Al7": [5.02, 3.07, 10.17], "Al8": [5.67, 1.06, 7.17], "Al9": [3.54, 5.79, 11.49], "Al10": [9.41, 4.62, 0.32], "Al11": [4.93, 4.91, 3.36], "Al12": [7.87, 7.43, 9.69], "Al13": [9.04, 1.75, 6.68], "Al14": [6.92, 3.25, 7.72], "Al15": [5.75, 8.58, 8.24], "Al16": [3.57, 0.97, 8.9], "Al17": [7.53, 7.32, 6.59], "Al18": [1.52, 2.68, 6.97], "Al19": [4.56, 9.72, 5.93], "Al20": [3.55, 9.8, 3.42], "Al21": [8.38, 9.15, 2.15], "Al22": [6.75, 5.09, 10.49], "Al23": [5.56, 7.41, 4.66], "Al24": [1.27, 4.99, 5.55], "Al25": [7.17, 3.0, 2.05], "Al26": [10.53, 2.21, 2.16], "Al27": [9.54, 9.46, 4.95], "Al28": [5.02, 1.67, 4.08], "Hf29": [1.59, 10.29, 7.63], "Hf30": [3.28, 8.94, -0.15], "Hf31": [8.6, 4.65, 5.59], "Hf32": [10.26, 10.85, 10.45], "Hf33": [10.01, 4.77, 8.39], "Hf34": [0.98, 8.99, 2.26], "Hf35": [10.34, 6.63, 2.71], "Hf36": [1.98, 3.88, 2.41], "Hf37": [4.54, 4.37, 6.23], "Hf38": [2.85, 7.07, 8.22], "Hf39": [10.35, 7.93, 7.48], "Hf40": [1.39, 2.87, 10.62], "Hf41": [0.49, 6.99, 10.68], "O42": [7.77, 4.12, 0.75], "O43": [2.21, -0.12, 9.38], "O44": [5.91, 6.91, 2.87], "O45": [2.28, 8.47, 3.8], "O46": [3.92, 5.57, 7.66], "O47": [8.78, 2.19, 2.43], "O48": [4.36, 7.45, 0.81], "O49": [1.09, 3.23, 8.57], "O50": [11.25, 6.41, 8.71], "O51": [6.91, 9.18, 9.52], "O52": [6.84, 9.27, 1.28], "O53": [7.34, 1.5, 7.35], "O54": [7.25, 6.62, 4.98], "O55": [9.96, 6.26, 0.68], "O56": [0.4, 1.39, 6.24], "O57": [4.9, 4.82, 10.82], "O58": [1.22, 8.4, 8.51], "O59": [2.63, 2.28, 1.32], "O60": [0.47, 9.01, 6.15], "O61": [5.11, 2.75, 7.21], "O62": [5.61, 2.14, 0.77], "O63": [2.95, 10.68, 4.95], "O64": [8.56, 2.8, 5.08], "O65": [6.7, 4.52, 6.45], "O66": [4.15, 0.7, 2.89], "O67": [4.6, 5.9, 4.83], "O68": [1.1, 2.42, 3.57], "O69": [1.18, 7.02, 1.69], "O70": [2.02, 4.62, 0.33], "O71": [8.42, 10.05, 3.61], "O72": [3.07, 8.68, 6.64], "O73": [6.48, 3.74, 9.33], "O74": [4.26, 8.16, 9.1], "O75": [5.04, 10.22, 7.71], "O76": [9.79, 9.53, 1.17], "O77": [8.03, 0.95, 10.65], "O78": [5.19, 0.65, 5.5], "O79": [3.66, 5.06, 2.17], "O80": [6.91, 6.78, 0.01], "O81": [4.58, 10.53, 11.15], "O82": [8.78, 3.42, 7.53], "O83": [1.17, 5.21, 3.82], "O84": [10.11, 3.74, 10.13], "O85": [3.32, 2.5, 9.88], "O86": [9.06, 6.25, 7.04], "O87": [5.36, 1.34, 9.22], "O88": [10.69, 4.52, 6.23], "O89": [0.11, 0.19, 3.27], "O90": [10.96, 1.52, 0.46], "O91": [6.58, 1.87, 3.36], "O92": [1.4, 6.61, 6.29], "O93": [8.47, 5.59, 9.7], "O94": [8.94, 0.54, 5.42], "O95": [8.76, 8.59, 6.32], "O96": [2.52, 6.86, 10.29], "O97": [2.85, 9.69, 1.76], "O98": [2.57, 1.3, 7.43], "O99": [10.47, 8.35, 3.78], "O100": [6.9, 7.16, 8.23], "O101": [4.43, 3.36, 4.22], "O102": [6.62, 4.52, 2.99], "O103": [9.51, 8.24, 9.44], "O104": [2.5, 3.84, 6.05], "O105": [8.4, 7.4, 2.43], "O106": [5.84, 8.25, 6.37], "O107": [10.1, 0.73, 8.36], "O108": [1.08, 8.97, 11.05], "O109": [10.76, 3.94, 1.51], "O110": [9.09, 5.32, 3.73], "O111": [4.79, 8.92, 4.29], "Cu112": [6.68, 10.73, 10.71]}}, "gap_in_hse06_ev": 5.98, "gap_in_r2scan_ev": 4.72, "levels": [{"charges": "0/−1", "above_valence_edge_in_hse06_ev": 1.24, "below_conduction_edge_in_hse06_ev": 4.74, "above_valence_edge_in_r2scan_ev": 0.61, "notes_on_hse06": ["Here the spin changes on the atoms beside the Cu, and hardly on the Cu itself."]}, {"charges": "−1/−2", "above_valence_edge_in_hse06_ev": 2.39, "below_conduction_edge_in_hse06_ev": 3.59, "above_valence_edge_in_r2scan_ev": 2.08}, {"charges": "−2/−3", "above_valence_edge_in_hse06_ev": 4.52, "below_conduction_edge_in_hse06_ev": 1.46, "above_valence_edge_in_r2scan_ev": 3.43}], "vertical_levels": [{"from_charge": "0", "to_charge": "−1", "above_valence_edge_in_hse06_ev": 2.57, "below_conduction_edge_in_hse06_ev": 3.41}, {"from_charge": "−1", "to_charge": "0", "above_valence_edge_in_hse06_ev": 0.01, "below_conduction_edge_in_hse06_ev": 5.97}, {"from_charge": "−1", "to_charge": "−2", "above_valence_edge_in_hse06_ev": 3.48, "below_conduction_edge_in_hse06_ev": 2.5}, {"from_charge": "−2", "to_charge": "−1", "above_valence_edge_in_hse06_ev": 1.35, "below_conduction_edge_in_hse06_ev": 4.63}, {"from_charge": "−2", "to_charge": "−3", "above_valence_edge_in_hse06_ev": 6.28, "below_conduction_edge_in_hse06_ev": -0.3, "notes_on_hse06": ["Here it lies within the conduction band."]}, {"from_charge": "−3", "to_charge": "−2", "above_valence_edge_in_hse06_ev": 2.6, "below_conduction_edge_in_hse06_ev": 3.38}], "u_by_charge_in_hse06_ev": {"−2": 2.13}, "states_in_hse06": [{"charge": "0", "unpaired_electrons": 3, "carriers": "on or beside the defect", "lowest_of_the_charges_tried_at_fermi_levels": "below 1.24 eV", "formation_energy_in_r2scan_ev": 10.9, "bonds_of_the_added_Cu": "O at 1.90, O at 1.91, O at 1.95, O at 1.97, O at 1.99 Å", "atoms_with_most_spin": [{"atom": "Cu112", "spin": 1.01}, {"atom": "O77", "spin": 0.97, "from_the_added_atom_angstrom": 1.9, "bonds": "Cu at 1.90, Hf at 2.08 Å"}, {"atom": "O51", "spin": 0.37, "from_the_added_atom_angstrom": 1.9, "bonds": "Al at 1.81, Cu at 1.91, Al at 1.96 Å"}, {"atom": "O87", "spin": 0.17, "from_the_added_atom_angstrom": 2.0, "bonds": "Al at 1.89, Al at 1.96, Cu at 1.97, Al at 2.06 Å"}], "other_minima": [{"uncorrected_energy_over_this_in_hse06_ev": 0.11, "unpaired_electrons": 1}, {"uncorrected_energy_over_this_in_hse06_ev": 0.32, "unpaired_electrons": 3}], "unpaired_electrons_tried_in_either_method": [1, 3], "starts": {"HSE06": 6, "r²SCAN": 13}, "largest_force_ev_per_angstrom": 0.042, "relaxed_positions_of_atoms_that_moved_over_0.15_angstrom": {"Al16": [3.63, 0.88, 9.04], "O62": [5.6, 2.27, 0.86], "O77": [7.87, 0.66, 10.65], "Cu112": [6.51, 10.58, 10.7]}}, {"charge": "−1", "unpaired_electrons": 2, "carriers": "on or beside the defect", "lowest_of_the_charges_tried_at_fermi_levels": "above 1.24 eV and below 2.39 eV", "formation_energy_in_r2scan_ev": 11.51, "correction_included_in_hse06_ev": 0.36, "bonds_of_the_added_Cu": "O at 1.85, O at 1.89, O at 1.98, O at 2.02, O at 2.04 Å", "atoms_with_most_spin": [{"atom": "Cu112", "spin": 1.05}, {"atom": "O51", "spin": 0.3, "from_the_added_atom_angstrom": 1.9, "bonds": "Al at 1.80, Cu at 1.89, Al at 1.93 Å"}, {"atom": "O77", "spin": 0.18, "from_the_added_atom_angstrom": 1.9, "bonds": "Cu at 1.85, Hf at 1.87 Å"}, {"atom": "O87", "spin": 0.16, "from_the_added_atom_angstrom": 2.0, "bonds": "Al at 1.87, Al at 1.95, Cu at 1.98, Al at 2.02 Å"}], "unpaired_electrons_tried_in_either_method": [0, 2], "starts": {"HSE06": 1, "r²SCAN": 12}, "largest_force_ev_per_angstrom": 0.005, "relaxed_positions_of_atoms_that_moved_over_0.15_angstrom": {"Al16": [3.63, 0.87, 9.07], "Al18": [1.65, 2.62, 7.03], "Hf32": [10.11, 10.77, 10.43], "O62": [5.6, 2.27, 0.86], "O77": [7.87, 0.69, 10.55], "Cu112": [6.57, 10.61, 10.66]}}, {"charge": "−2", "unpaired_electrons": 1, "carriers": "on or beside the defect", "lowest_of_the_charges_tried_at_fermi_levels": "above 2.39 eV and below 4.52 eV", "formation_energy_in_r2scan_ev": 13.59, "correction_included_in_hse06_ev": 1.01, "bonds_of_the_added_Cu": "O at 1.90, O at 2.03, O at 2.04, O at 2.06, O at 2.11 Å", "atoms_with_most_spin": [{"atom": "Cu112", "spin": 0.79}], "unpaired_electrons_tried_in_either_method": [1], "starts": {"HSE06": 1, "r²SCAN": 12}, "largest_force_ev_per_angstrom": 0.016, "relaxed_positions_of_atoms_that_moved_over_0.15_angstrom": {"Al8": [5.62, 1.07, 7.32], "Al16": [3.62, 0.88, 9.12], "Al18": [1.65, 2.62, 7.04], "Hf32": [10.08, 10.8, 10.44], "O62": [5.56, 2.35, 0.89], "O77": [7.91, 0.79, 10.6]}}, {"charge": "−3", "unpaired_electrons": 0, "carriers": "on or beside the defect", "lowest_of_the_charges_tried_at_fermi_levels": "above 4.52 eV", "formation_energy_in_r2scan_ev": 17.02, "correction_included_in_hse06_ev": 1.92, "bonds_of_the_added_Cu": "O at 1.84, O at 1.84, O at 2.26 Å", "unpaired_electrons_tried_in_either_method": [0, 2], "starts": {"HSE06": 1, "r²SCAN": 15}, "largest_force_ev_per_angstrom": 0.018, "relaxed_positions_of_atoms_that_moved_over_0.15_angstrom": {"Al8": [5.55, 1.1, 7.32], "Al16": [3.6, 0.87, 9.19], "Al18": [1.7, 2.59, 7.06], "Hf32": [10.08, 10.92, 10.46], "O52": [6.68, 9.21, 1.46], "O62": [5.58, 2.36, 0.88], "O77": [8.16, 1.42, 10.71], "O81": [4.38, 10.66, 11.0], "O98": [2.69, 1.23, 7.55], "Cu112": [7.4, 10.73, 10.12]}}]}